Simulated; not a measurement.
{"material": "YC₂ on diamond(111)", "family": "contacts to diamond", "design": {"semiconductor": "diamond", "face": "(111)", "contact": "YC2", "termination": null}, "name": "YC₂ on diamond(111)", "semiconductor": "diamond", "semiconductor_face": "(111)", "contact": "YC2", "contact_structure": "relaxed from COD 1532420", "contact_space_group": "I4/mmm", "spin": "none, so any magnetic order is left out", "terminating_element": null, "segregated_element": null, "method": "Periodic cells of alternating semiconductor and contact, each with two interfaces and its own orientation of the contact, which takes the strain. The learned potential PET-MAD chose each cell's endings and arrangement. Our DFT code then relaxed all but the semiconductor's middle in r²SCAN (PAW, 480 eV). A barrier joins r²SCAN's Fermi level to the bulk's HSE06 band edges through the electrostatic potential in that middle, with spin–orbit coupling in the valence edge. It and the interface energy are means of the cell's two interfaces. The interface energy is against the bulk semiconductor and the strained contact, whose strain energy is the learned potential's, at the chemical potentials given, which are in the middle of any range that is left free, and against the pure element for any added atoms. That with no reservoir has each cell at the potentials that favour it least, of those that the two crystals allow. A relaxation has settled once its forces are under 0.12 eV/Å and the next step promises under 0.03 eV, or once they are under 0.35 eV/Å and two steps have gained under 0.03 eV.", "check_against_measurements": {"summary": "This method failed its comparison with measurements on such contacts. Against published hole barriers of 38 contacts on bare or terminated diamond, it was 0.62 eV off (root mean square), and 0.31 eV too high on average. The difference between two contacts or terminations was 0.66 eV off, which ties with the 0.67 eV of predicting none. Compounds and interface energies are unchecked. That comparison came before terminated faces were made to keep their order, and a rerun of most of those cases was no better. The calculated gap is 5.30 eV, against a measured 5.47 (as quoted by Baumann and Nemanich, Journal of Applied Physics 83, 2072, 1998). So these values are this method's, and aren't known to be a real contact's.", "properties": {}}, "notes": ["every interface is clean and at 0 K; the search lets the outer 3 to 4 Å of each crystal mix, which for a reactive metal can take up most or all of the contact, as that may be only 11 Å thick", "the search is short and can miss the lowest arrangement, and the barriers have no image lowering or band bending", "the k-mesh is shifted to leave out the zone's centre, so states at a band's very edge aren't sampled; a negative barrier means that the Fermi level lies in the band, and its size is rough", "VASP supplied the band edges' small steps from the k-mesh to the true extrema, and the spin–orbit shift"], "electron_barrier_eV": 4.15, "hole_barrier_eV": 1.15, "hse06_band_gap_eV": 5.3, "interface_energy_J_per_m2": 3.07, "interface_energy_with_no_reservoir_J_per_m2": 3.07, "values_are": "means over the cells", "cells_without_a_result": 0, "barrier_standard_error_eV": 0.12, "barrier_standard_error_is": "from the difference between a cell's two interfaces", "chemical_potentials_against_the_elements_eV": {"C": 0.0, "Y": -1.35}, "cells": [{"contact_face": "(100)", "contact_strains_percent": [5.8, 2.7], "area_angstrom2": 49.4, "formula": "C215Y16", "electron_barrier_eV": 4.23, "hole_barrier_eV": 1.07, "interface_energy_J_per_m2": 3.38, "rough_electron_barriers_at_the_semiconductors_upper_and_lower_faces_from_the_field_in_its_middle_eV": [3.99, 4.47], "k_mesh": [4, 4, 1], "largest_force_eV_per_angstrom": 0.254, "relaxation_settled": true, "thickest_mixed_layer_angstrom": 0.0, "contact_atoms": 48, "contact_atoms_over_3.6_angstrom_from_the_semiconductors": 29, "structure_from_the_learned_potential": {"lattice_angstrom": [[7.553, 0.0, 0.0], [-3.777, 6.541, 0.0], [4.507, -1.256, 35.425]], "species": ["C", "C", "C", "C", "Y", "Y", "Y", "Y", "C", "C", "C", "C", "C", "C", "C", "C", "C", "C", "C", "C", "C", "C", "C", "C", "C", "C", "C", "C", "C", "C", "C", "C", "C", "C", "C", "C", "C", "C", "C", "C", "C", "C", "C", "C", "C", "C", "C", "C", "C", "C", "C", "C", "C", "C", "C", "C", "C", "C", "C", "C", "C", "C", "C", "C", "C", "C", "C", "C", "C", "C", "C", "C", "C", "C", "C", "C", "C", "C", "C", "C", "C", "C", "C", "C", "C", "C", "C", "C", "C", "C", "C", "C", "C", "C", "C", "C", "C", "C", "C", "C", "C", "C", "C", "C", "C", "C", "C", "C", "C", "C", "C", "C", "C", "C", "C", "C", "C", "C", "C", "C", "C", "C", "C", "C", "C", "C", "C", "C", "C", "C", "C", "C", "C", "C", "C", "C", "C", "C", "C", "C", "C", "C", "C", "C", "C", "C", "C", "C", "C", "C", "C", "C", "C", "C", "C", "C", "C", "C", "C", "C", "C", "C", "C", "C", "C", "C", "C", "C", "C", "C", "C", "C", "C", "C", "C", "C", "C", "C", "C", "C", "C", "C", "C", "C", "C", "C", "C", "C", "C", "C", "C", "C", "C", "C", "C", "C", "C", "C", "C", "Y", "Y", "Y", "Y", "C", "C", "C", "C", "Y", "Y", "C", "C", "C", "C", "Y", "Y", "C", "C", "C", "C", "Y", "Y", "C", "C", "C", "C", "Y", "Y", "C", "C", "C", "C"], "cartesian_positions_angstrom": [[0.352, 2.298, -14.445], [-1.593, 5.684, -14.445], [-0.515, 6.375, -14.358], [1.488, 2.887, -14.359], [5.526, 1.074, -13.928], [3.692, 4.235, -13.926], [-0.022, 4.342, -12.746], [1.456, 0.831, -12.569], [3.176, 6.193, -12.172], [4.353, 2.516, -12.108], [1.645, 6.181, -12.015], [2.397, 4.872, -12.018], [5.888, 2.517, -11.992], [5.121, 3.853, -11.988], [3.838, 2.216, -10.596], [-1.257, 6.515, -10.586], [1.238, 2.194, -10.584], [3.721, 6.507, -10.57], [1.283, 6.503, -10.54], [2.499, 4.396, -10.542], [6.252, 2.212, -10.508], [5.042, 4.314, -10.502], [0.01, 4.366, -10.46], [3.78, 0.717, -10.131], [2.512, 2.91, -10.128], [1.26, 0.726, -10.101], [0.0, 2.916, -10.041], [-1.247, 5.085, -10.035], [6.282, 0.735, -10.021], [3.775, 5.072, -10.019], [1.247, 5.076, -9.95], [5.03, 2.904, -9.903], [2.52, 2.909, -8.514], [3.78, 0.723, -8.517], [1.248, 0.721, -8.502], [6.29, 0.732, -8.474], [-0.002, 2.894, -8.468], [3.78, 5.079, -8.473], [-1.269, 5.09, -8.464], [1.259, 5.087, -8.443], [5.029, 2.901, -8.428], [2.519, 1.451, -8.012], [-2.522, 5.815, -7.965], [-0.002, 1.447, -7.966], [1.26, 3.624, -7.968], [-0.007, 5.817, -7.965], [3.767, 3.628, -7.95], [5.024, 1.444, -7.949], [-1.258, 3.634, -7.949], [2.521, 5.815, -7.953], [2.51, 1.449, -6.444], [-2.521, 5.82, -6.418], [1.26, 3.63, -6.424], [0.006, 1.447, -6.421], [-0.0, 5.815, -6.423], [3.768, 3.633, -6.415], [5.031, 1.447, -6.414], [-1.26, 3.632, -6.416], [2.517, 5.81, -6.418], [3.766, 2.174, -5.917], [1.261, 2.18, -5.911], [2.521, -0.0, -5.913], [-0.003, 4.357, -5.906], [2.515, 4.357, -5.9], [6.297, 2.174, -5.907], [5.033, 4.362, -5.907], [5.034, -0.002, -5.905], [3.77, 6.538, -5.904], [3.776, 2.179, -4.373], [1.258, 2.178, -4.366], [-1.259, 2.175, -4.366], [2.518, 4.358, -4.36], [5.03, 4.36, -4.366], [0.002, 4.361, -4.363], [5.034, -0.002, -4.366], [2.516, -0.001, -4.368], [0.0, -0.002, -4.366], [5.036, 2.905, -3.853], [3.776, 5.088, -3.848], [6.294, 0.723, -3.85], [-0.002, 2.905, -3.852], [-1.262, 5.084, -3.853], [1.258, 0.724, -3.851], [2.518, 2.902, -3.852], [1.26, 5.088, -3.849], [3.775, 0.727, -3.853], [5.036, 2.907, -2.313], [3.777, 5.088, -2.313], [6.294, 0.727, -2.313], [0.0, 2.907, -2.313], [-1.259, 5.088, -2.313], [1.259, 0.727, -2.313], [2.518, 2.907, -2.313], [1.259, 5.088, -2.313], [3.777, 0.727, -2.313], [-1.259, 3.634, -1.799], [-2.518, 5.814, -1.799], [0.0, 1.454, -1.799], [1.259, 3.634, -1.799], [0.0, 5.814, -1.799], [2.518, 1.454, -1.799], [3.777, 3.634, -1.799], [2.518, 5.814, -1.799], [5.036, 1.454, -1.799], [-1.259, 3.634, -0.257], [-2.518, 5.814, -0.257], [0.0, 1.454, -0.257], [1.259, 3.634, -0.257], [0.0, 5.814, -0.257], [2.518, 1.454, -0.257], [3.777, 3.634, -0.257], [2.518, 5.814, -0.257], [5.036, 1.454, -0.257], [0.0, 4.361, 0.257], [-1.259, 6.541, 0.257], [1.259, 2.18, 0.257], [2.518, 4.361, 0.257], [1.259, 6.541, 0.257], [3.777, 2.18, 0.257], [5.036, 4.361, 0.257], [0.0, 0.0, 0.257], [-1.259, 2.18, 0.257], [0.0, 4.361, 1.799], [-1.259, 6.541, 1.799], [1.259, 2.18, 1.799], [2.518, 4.361, 1.799], [1.259, 6.541, 1.799], [3.777, 2.18, 1.799], [5.036, 4.361, 1.799], [0.0, 0.0, 1.799], [-1.259, 2.18, 1.799], [1.259, 5.088, 2.313], [3.777, 0.727, 2.313], [2.518, 2.907, 2.313], [3.777, 5.088, 2.313], [6.294, 0.727, 2.313], [5.036, 2.907, 2.313], [-1.259, 5.088, 2.313], [1.259, 0.727, 2.313], [0.0, 2.907, 2.313], [1.266, 5.086, 3.85], [3.778, 0.725, 3.849], [2.519, 2.91, 3.847], [3.777, 5.083, 3.853], [6.295, 0.727, 3.848], [5.04, 2.907, 3.849], [-1.26, 5.092, 3.857], [1.263, 0.727, 3.857], [0.003, 2.906, 3.854], [1.259, 3.631, 4.358], [0.005, 5.813, 4.358], [-1.257, 3.638, 4.366], [2.524, 5.821, 4.358], [3.784, 3.626, 4.355], [0.002, 1.448, 4.366], [5.034, 1.452, 4.362], [2.524, 1.458, 4.36], [-2.523, 5.817, 4.373], [1.26, 3.628, 5.893], [2.528, 5.82, 5.895], [3.788, 3.629, 5.891], [0.001, 5.818, 5.906], [-1.262, 3.639, 5.914], [5.036, 1.45, 5.902], [0.005, 1.447, 5.917], [2.524, 1.445, 5.91], [-2.521, 5.821, 5.946], [2.529, 4.359, 6.362], [6.292, 2.176, 6.395], [1.274, 2.169, 6.41], [0.006, 4.369, 6.402], [1.264, 6.532, 6.414], [3.779, 2.173, 6.419], [-2.525, 4.366, 6.425], [-1.252, 6.547, 6.444], [7.544, 0.005, 6.466], [2.531, 4.351, 7.834], [-1.263, 2.208, 7.945], [1.274, 6.521, 7.952], [1.256, 2.176, 7.974], [0.001, 4.341, 7.966], [3.798, 2.188, 8.019], [-1.264, 6.529, 8.036], [5.042, 4.357, 8.048], [7.53, 0.013, 8.094], [0.001, 2.899, 8.395], [5.044, 2.917, 8.38], [2.528, 2.943, 8.436], [1.31, 5.038, 8.442], [-1.238, 5.062, 8.486], [3.717, 5.048, 8.52], [6.217, 0.777, 8.52], [3.83, 0.698, 8.528], [1.252, 0.744, 8.53], [2.464, 3.398, 9.907], [1.688, 4.712, 9.924], [5.672, 1.087, 10.007], [3.243, 4.737, 10.025], [4.331, 0.811, 10.068], [-1.514, 6.25, 10.515], [0.142, 2.759, 10.663], [4.027, 2.796, 11.644], [2.118, 6.026, 11.923], [-1.405, 4.141, 12.13], [0.602, 0.774, 12.265], [1.708, 1.432, 12.344], [-0.293, 4.748, 12.355], [-1.418, 6.203, 14.057], [0.488, 2.958, 14.033], [5.795, 1.668, 13.905], [3.895, 4.896, 13.927], [4.696, 1.009, 13.827], [2.781, 4.267, 13.776], [2.384, 6.222, 15.694], [4.27, 2.957, 15.674], [2.006, 1.658, 15.756], [0.132, 4.916, 15.777], [0.879, 1.006, 15.796], [-0.997, 4.268, 15.799], [-1.449, 6.191, 17.597], [0.435, 2.925, 17.599], [5.704, 1.622, 17.498], [3.833, 4.863, 17.497], [4.577, 0.972, 17.522], [2.705, 4.212, 17.528], [2.353, 6.206, 19.217], [4.217, 2.922, 19.266], [1.924, 1.605, 19.474], [0.014, 4.866, 19.418], [0.821, 0.963, 19.328], [-1.094, 4.223, 19.415]]}, "structure_relaxed_in_r2scan": {"lattice_angstrom": [[7.553, 0.0, 0.0], [-3.777, 6.541, 0.0], [4.037, -1.541, 35.529]], "species": ["C", "C", "C", "C", "Y", "Y", "Y", "Y", "C", "C", "C", "C", "C", "C", "C", "C", "C", "C", "C", "C", "C", "C", "C", "C", "C", "C", "C", "C", "C", "C", "C", "C", "C", "C", "C", "C", "C", "C", "C", "C", "C", "C", "C", "C", "C", "C", "C", "C", "C", "C", "C", "C", "C", "C", "C", "C", "C", "C", "C", "C", "C", "C", "C", "C", "C", "C", "C", "C", "C", "C", "C", "C", "C", "C", "C", "C", "C", "C", "C", "C", "C", "C", "C", "C", "C", "C", "C", "C", "C", "C", "C", "C", "C", "C", "C", "C", "C", "C", "C", "C", "C", "C", "C", "C", "C", "C", "C", "C", "C", "C", "C", "C", "C", "C", "C", "C", "C", "C", "C", "C", "C", "C", "C", "C", "C", "C", "C", "C", "C", "C", "C", "C", "C", "C", "C", "C", "C", "C", "C", "C", "C", "C", "C", "C", "C", "C", "C", "C", "C", "C", "C", "C", "C", "C", "C", "C", "C", "C", "C", "C", "C", "C", "C", "C", "C", "C", "C", "C", "C", "C", "C", "C", "C", "C", "C", "C", "C", "C", "C", "C", "C", "C", "C", "C", "C", "C", "C", "C", "C", "C", "C", "C", "C", "C", "C", "C", "C", "C", "C", "Y", "Y", "Y", "Y", "C", "C", "C", "C", "Y", "Y", "C", "C", "C", "C", "Y", "Y", "C", "C", "C", "C", "Y", "Y", "C", "C", "C", "C", "Y", "Y", "C", "C", "C", "C"], "cartesian_positions_angstrom": [[0.382, 2.325, -14.428], [-1.587, 5.722, -14.421], [-0.468, 6.355, -14.427], [1.495, 2.963, -14.418], [5.576, 1.085, -13.884], [3.734, 4.294, -13.884], [-0.057, 4.341, -12.751], [1.488, 0.866, -12.57], [3.172, 6.193, -12.156], [4.337, 2.504, -12.086], [1.62, 6.176, -12.009], [2.381, 4.866, -12.008], [5.888, 2.507, -11.979], [5.117, 3.843, -11.981], [3.828, 2.211, -10.59], [-1.252, 6.516, -10.575], [1.239, 2.201, -10.571], [3.716, 6.506, -10.588], [1.279, 6.503, -10.536], [2.495, 4.398, -10.537], [6.254, 2.209, -10.506], [5.042, 4.31, -10.507], [0.008, 4.367, -10.451], [3.782, 0.719, -10.128], [2.512, 2.917, -10.13], [1.254, 0.726, -10.113], [-0.005, 2.914, -10.046], [-1.258, 5.083, -10.044], [6.28, 0.731, -10.027], [3.774, 5.073, -10.028], [1.244, 5.079, -9.952], [5.027, 2.902, -9.906], [2.518, 2.915, -8.512], [3.784, 0.726, -8.512], [1.254, 0.722, -8.499], [6.297, 0.727, -8.476], [-0.002, 2.9, -8.472], [3.776, 5.087, -8.478], [-1.265, 5.092, -8.472], [1.258, 5.086, -8.445], [5.032, 2.904, -8.426], [2.522, 1.458, -8.016], [-2.521, 5.814, -7.974], [0.001, 1.453, -7.976], [1.256, 3.627, -7.968], [-0.005, 5.818, -7.968], [3.768, 3.633, -7.962], [5.032, 1.447, -7.961], [-1.257, 3.637, -7.954], [2.517, 5.814, -7.956], [2.517, 1.452, -6.443], [-2.518, 5.822, -6.424], [1.26, 3.632, -6.421], [0.006, 1.449, -6.423], [-0.001, 5.819, -6.422], [3.772, 3.634, -6.424], [5.037, 1.449, -6.423], [-1.259, 3.633, -6.419], [2.518, 5.813, -6.417], [3.774, 2.178, -5.917], [1.263, 2.18, -5.919], [2.518, 0.003, -5.915], [-0.004, 4.361, -5.911], [2.519, 4.358, -5.906], [6.298, 2.178, -5.909], [5.034, 4.365, -5.912], [5.034, 0.002, -5.906], [3.774, 6.54, -5.908], [3.774, 2.179, -4.371], [1.259, 2.18, -4.372], [-1.257, 2.178, -4.366], [2.516, 4.36, -4.366], [5.034, 4.362, -4.369], [0.003, 4.362, -4.369], [5.035, -0.003, -4.367], [2.518, 0.0, -4.369], [0.001, -0.001, -4.367], [5.035, 2.907, -3.858], [3.775, 5.087, -3.854], [6.294, 0.724, -3.854], [0.001, 2.908, -3.856], [-1.258, 5.086, -3.856], [1.258, 0.728, -3.855], [2.516, 2.906, -3.855], [1.259, 5.087, -3.851], [3.776, 0.726, -3.855], [5.036, 2.907, -2.313], [3.777, 5.088, -2.313], [6.294, 0.727, -2.313], [0.0, 2.907, -2.313], [-1.259, 5.088, -2.313], [1.259, 0.727, -2.313], [2.518, 2.907, -2.313], [1.259, 5.088, -2.313], [3.777, 0.727, -2.313], [-1.259, 3.634, -1.799], [-2.518, 5.814, -1.799], [0.0, 1.454, -1.799], [1.259, 3.634, -1.799], [0.0, 5.814, -1.799], [2.518, 1.454, -1.799], [3.777, 3.634, -1.799], [2.518, 5.814, -1.799], [5.036, 1.454, -1.799], [-1.259, 3.634, -0.257], [-2.518, 5.814, -0.257], [0.0, 1.454, -0.257], [1.259, 3.634, -0.257], [0.0, 5.814, -0.257], [2.518, 1.454, -0.257], [3.777, 3.634, -0.257], [2.518, 5.814, -0.257], [5.036, 1.454, -0.257], [0.0, 4.361, 0.257], [-1.259, 6.541, 0.257], [1.259, 2.18, 0.257], [2.518, 4.361, 0.257], [1.259, 6.541, 0.257], [3.777, 2.18, 0.257], [5.036, 4.361, 0.257], [0.0, 0.0, 0.257], [-1.259, 2.18, 0.257], [0.0, 4.361, 1.799], [-1.259, 6.541, 1.799], [1.259, 2.18, 1.799], [2.518, 4.361, 1.799], [1.259, 6.541, 1.799], [3.777, 2.18, 1.799], [5.036, 4.361, 1.799], [0.0, 0.0, 1.799], [-1.259, 2.18, 1.799], [1.259, 5.088, 2.313], [3.777, 0.727, 2.313], [2.518, 2.907, 2.313], [3.777, 5.088, 2.313], [6.294, 0.727, 2.313], [5.036, 2.907, 2.313], [-1.259, 5.088, 2.313], [1.259, 0.727, 2.313], [0.0, 2.907, 2.313], [1.258, 5.089, 3.856], [3.775, 0.723, 3.854], [2.518, 2.908, 3.853], [3.778, 5.092, 3.858], [6.298, 0.728, 3.853], [5.039, 2.91, 3.852], [-1.265, 5.095, 3.861], [1.259, 0.727, 3.862], [0.001, 2.907, 3.857], [1.257, 3.633, 4.366], [-0.004, 5.815, 4.373], [-1.258, 3.641, 4.364], [2.519, 5.821, 4.368], [3.783, 3.634, 4.357], [-0.0, 1.452, 4.375], [5.035, 1.452, 4.358], [2.52, 1.453, 4.365], [-2.522, 5.819, 4.387], [1.259, 3.631, 5.898], [2.52, 5.819, 5.906], [3.785, 3.634, 5.895], [-0.005, 5.815, 5.92], [-1.25, 3.642, 5.917], [5.036, 1.451, 5.904], [0.007, 1.45, 5.932], [2.517, 1.449, 5.913], [-2.524, 5.826, 5.962], [2.525, 4.362, 6.375], [6.291, 2.187, 6.388], [1.27, 2.177, 6.424], [0.011, 4.37, 6.428], [1.256, 6.534, 6.421], [3.776, 2.177, 6.397], [-2.515, 4.359, 6.406], [-1.254, 6.55, 6.456], [7.536, 0.004, 6.476], [2.532, 4.359, 7.854], [-1.268, 2.205, 7.975], [1.269, 6.526, 7.965], [1.258, 2.182, 7.982], [0.008, 4.35, 7.994], [3.78, 2.187, 7.989], [-1.259, 6.542, 8.044], [5.04, 4.366, 8.084], [7.538, 0.021, 8.1], [-0.005, 2.902, 8.417], [5.028, 2.923, 8.261], [2.522, 2.951, 8.45], [1.312, 5.045, 8.46], [-1.239, 5.067, 8.514], [3.722, 5.064, 8.537], [6.231, 0.764, 8.526], [3.84, 0.725, 8.535], [1.249, 0.758, 8.563], [2.497, 3.395, 9.919], [1.701, 4.727, 9.941], [5.764, 1.033, 10.003], [3.258, 4.742, 10.03], [4.394, 0.914, 10.075], [-1.475, 6.29, 10.531], [0.242, 2.792, 10.684], [3.916, 2.836, 11.813], [2.054, 6.026, 11.94], [-1.387, 4.105, 12.201], [0.596, 0.784, 12.364], [1.718, 1.42, 12.359], [-0.291, 4.777, 12.358], [-1.675, 6.05, 14.108], [0.274, 2.842, 14.072], [5.555, 1.54, 13.965], [3.663, 4.768, 13.981], [4.442, 0.901, 13.954], [2.532, 4.139, 13.914], [2.2, 6.105, 15.762], [4.054, 2.847, 15.759], [1.799, 1.537, 15.843], [-0.078, 4.793, 15.845], [0.656, 0.897, 15.84], [-1.211, 4.141, 15.848], [-1.58, 6.126, 17.681], [0.321, 2.854, 17.677], [5.604, 1.567, 17.595], [3.735, 4.815, 17.595], [4.472, 0.912, 17.578], [2.599, 4.158, 17.587], [2.223, 6.136, 19.33], [4.062, 2.849, 19.35], [1.825, 1.542, 19.478], [-0.08, 4.806, 19.426], [0.708, 0.909, 19.462], [-1.188, 4.169, 19.509]]}}, {"contact_face": "(110)", "contact_strains_percent": [-3.1, -6.0], "area_angstrom2": 43.9, "formula": "C181Y18", "electron_barrier_eV": 4.07, "hole_barrier_eV": 1.23, "interface_energy_J_per_m2": 2.75, "k_mesh": [6, 4, 1], "largest_force_eV_per_angstrom": 0.274, "relaxation_settled": true, "thickest_mixed_layer_angstrom": 0.0, "contact_atoms": 53, "contact_atoms_over_3.6_angstrom_from_the_semiconductors": 36, "structure_from_the_learned_potential": {"lattice_angstrom": [[-5.035, 0.0, 0.0], [2.518, -8.722, 0.0], [1.686, 1.366, 35.987]], "species": ["C", "C", "C", "C", "Y", "Y", "Y", "C", "C", "C", "C", "Y", "C", "Y", "Y", "C", "C", "C", "C", "C", "C", "C", "C", "C", "C", "C", "C", "C", "C", "C", "C", "C", "C", "C", "C", "C", "C", "C", "C", "C", "C", "C", "C", "C", "C", "C", "C", "C", "C", "C", "C", "C", "C", "C", "C", "C", "C", "C", "C", "C", "C", "C", "C", "C", "C", "C", "C", "C", "C", "C", "C", "C", "C", "C", "C", "C", "C", "C", "C", "C", "C", "C", "C", "C", "C", "C", "C", "C", "C", "C", "C", "C", "C", "C", "C", "C", "C", "C", "C", "C", "C", "C", "C", "C", "C", "C", "C", "C", "C", "C", "C", "C", "C", "C", "C", "C", "C", "C", "C", "C", "C", "C", "C", "C", "C", "C", "C", "C", "C", "C", "C", "C", "C", "C", "C", "C", "C", "C", "C", "C", "C", "C", "C", "C", "C", "C", "C", "C", "C", "C", "C", "C", "C", "C", "C", "C", "C", "C", "C", "C", "C", "C", "C", "C", "C", "Y", "Y", "C", "C", "C", "Y", "C", "C", "C", "Y", "Y", "C", "C", "Y", "C", "C", "C", "C", "C", "Y", "Y", "Y", "C", "C", "C", "C", "C", "C", "Y", "Y", "Y", "C", "C", "C"], "cartesian_positions_angstrom": [[-1.986, -5.033, -14.312], [0.507, -2.457, -14.221], [0.63, -8.706, -13.677], [0.642, -7.387, -13.66], [-2.042, -2.307, -13.729], [-1.871, -7.797, -13.528], [0.456, -5.092, -13.338], [-2.109, -4.969, -13.041], [0.41, -2.473, -12.95], [-1.742, -7.75, -11.186], [-2.271, -2.018, -11.179], [0.858, -8.076, -11.148], [0.253, -5.42, -11.016], [-2.309, -4.949, -10.594], [0.184, -2.68, -10.515], [-1.171, -7.355, -9.985], [-2.375, -1.624, -9.983], [-0.183, -6.153, -9.921], [-2.491, -1.462, -8.515], [-1.247, -7.915, -8.507], [-3.754, -3.642, -8.5], [-1.237, -3.661, -8.501], [-0.001, -1.443, -8.495], [1.25, -7.992, -8.458], [0.002, -5.857, -8.442], [-2.522, -5.832, -8.413], [-3.784, -0.708, -8.069], [1.265, -5.09, -8.008], [-1.236, -0.714, -8.005], [0.016, -2.913, -8.009], [-2.497, -2.942, -7.997], [-2.537, -7.26, -7.984], [-1.267, -5.097, -7.968], [0.019, -7.279, -7.915], [-3.76, -0.709, -6.453], [-2.504, -2.903, -6.433], [-1.256, -0.733, -6.425], [0.007, -2.912, -6.427], [1.255, -5.087, -6.416], [-1.255, -5.09, -6.406], [-2.517, -7.272, -6.407], [0.002, -7.267, -6.392], [-2.513, -8.724, -5.925], [-3.769, -2.172, -5.94], [-1.248, -2.18, -5.916], [-2.515, -4.357, -5.918], [0.01, -8.722, -5.906], [0.004, -4.364, -5.911], [1.264, -6.541, -5.894], [-1.258, -6.544, -5.896], [-5.031, -0.006, -4.374], [-3.772, -2.177, -4.379], [-1.256, -2.182, -4.367], [-2.515, -0.005, -4.363], [-2.518, -4.361, -4.368], [0.003, -4.361, -4.364], [1.261, -6.54, -4.357], [-1.26, -6.546, -4.358], [0.006, -1.456, -3.859], [1.262, -7.997, -3.858], [0.0, -5.816, -3.846], [-2.518, -1.456, -3.855], [-1.257, -8.003, -3.854], [-2.516, -5.814, -3.848], [-3.773, -3.632, -3.856], [-1.259, -3.636, -3.853], [0.0, -1.454, -2.313], [1.259, -7.995, -2.313], [0.0, -5.814, -2.313], [-2.518, -1.454, -2.313], [-1.259, -7.995, -2.313], [-2.518, -5.814, -2.313], [-3.777, -3.634, -2.313], [-1.259, -3.634, -2.313], [-3.777, -0.727, -1.799], [-2.518, -7.268, -1.799], [1.259, -5.088, -1.799], [-1.259, -0.727, -1.799], [0.0, -7.268, -1.799], [-1.259, -5.088, -1.799], [-2.518, -2.907, -1.799], [0.0, -2.907, -1.799], [-3.777, -0.727, -0.257], [-2.518, -7.268, -0.257], [1.259, -5.088, -0.257], [-1.259, -0.727, -0.257], [0.0, -7.268, -0.257], [-1.259, -5.088, -0.257], [-2.518, -2.907, -0.257], [0.0, -2.907, -0.257], [-2.518, 0.0, 0.257], [-1.259, -6.541, 0.257], [-2.518, -4.361, 0.257], [0.0, 0.0, 0.257], [1.259, -6.541, 0.257], [0.0, -4.361, 0.257], [-1.259, -2.18, 0.257], [-3.777, -2.18, 0.257], [-2.518, 0.0, 1.799], [-1.259, -6.541, 1.799], [-2.518, -4.361, 1.799], [0.0, 0.0, 1.799], [1.259, -6.541, 1.799], [0.0, -4.361, 1.799], [-1.259, -2.18, 1.799], [-3.777, -2.18, 1.799], [1.259, -7.995, 2.313], [0.0, -5.814, 2.313], [-1.259, -3.634, 2.313], [-1.259, -7.995, 2.313], [-2.518, -5.814, 2.313], [-3.777, -3.634, 2.313], [0.0, -1.454, 2.313], [-2.518, -1.454, 2.313], [1.257, -7.99, 3.853], [-0.002, -5.812, 3.859], [-1.259, -3.633, 3.849], [-1.261, -7.994, 3.86], [-2.518, -5.812, 3.858], [-3.78, -3.636, 3.845], [0.001, -1.455, 3.851], [-2.521, -1.456, 3.853], [-2.522, -2.915, 4.357], [0.003, -2.91, 4.359], [-1.26, -0.72, 4.355], [-3.78, -0.727, 4.363], [-1.259, -5.084, 4.37], [1.258, -5.085, 4.369], [-2.519, -7.265, 4.368], [-0.003, -7.267, 4.374], [-2.519, -2.915, 5.89], [0.009, -2.906, 5.896], [-1.263, -0.716, 5.895], [-3.776, -0.725, 5.914], [-1.26, -5.092, 5.926], [1.251, -5.086, 5.922], [-2.523, -7.268, 5.918], [-0.003, -7.273, 5.933], [-1.258, -2.174, 6.363], [-3.764, -2.185, 6.408], [-2.52, -8.712, 6.415], [-2.519, -4.368, 6.426], [-0.005, -4.354, 6.431], [-2.523, -0.005, 6.436], [-1.269, -6.549, 6.435], [1.257, -6.541, 6.436], [-1.233, -2.161, 7.854], [-2.532, -4.34, 7.999], [-3.778, -2.201, 7.998], [-2.517, -8.714, 8.0], [1.225, -6.548, 8.015], [-1.249, -6.553, 8.024], [-2.517, -0.008, 8.027], [0.007, -4.349, 8.039], [0.003, -1.454, 8.388], [-1.257, -3.565, 8.432], [-2.478, -1.493, 8.447], [-3.771, -3.635, 8.475], [-0.016, -5.796, 8.492], [-2.532, -5.81, 8.512], [1.248, -8.005, 8.523], [-1.262, -8.013, 8.529], [-1.391, -3.115, 9.85], [-2.228, -1.855, 9.934], [-2.626, -5.895, 9.996], [-0.078, -0.482, 10.535], [-0.115, -6.903, 10.623], [-0.658, -3.696, 10.838], [-2.658, -1.211, 11.082], [-2.644, -6.416, 11.164], [-3.063, -3.792, 11.471], [-0.343, -4.351, 11.881], [-0.19, -0.731, 12.999], [-0.191, -7.014, 13.165], [-2.747, -0.863, 13.45], [-2.727, -6.786, 13.767], [-2.832, -3.144, 13.921], [-2.81, -4.467, 14.012], [-0.308, -3.637, 14.098], [-0.26, -0.778, 14.28], [-0.226, -6.874, 14.436], [-2.757, -6.008, 16.994], [-2.79, -0.219, 16.806], [-0.294, -3.121, 16.6], [-0.288, -0.846, 16.685], [-2.808, -3.761, 16.506], [-0.234, -6.656, 16.921], [-2.756, -7.277, 16.969], [-2.81, -1.471, 16.648], [-0.277, -4.403, 16.594], [-0.223, -6.037, 19.702], [-0.286, -0.216, 19.486], [-2.808, -3.175, 19.071], [-2.82, -0.874, 19.373], [-0.276, -3.77, 19.238], [-2.739, -6.669, 19.812], [-0.233, -7.309, 19.759], [-0.308, -1.484, 19.428], [-2.779, -4.421, 19.259]]}, "structure_relaxed_in_r2scan": {"lattice_angstrom": [[-5.035, 0.0, 0.0], [2.518, -8.722, 0.0], [1.696, 1.449, 36.067]], "species": ["C", "C", "C", "C", "Y", "Y", "Y", "C", "C", "C", "C", "Y", "C", "Y", "Y", "C", "C", "C", "C", "C", "C", "C", "C", "C", "C", "C", "C", "C", "C", "C", "C", "C", "C", "C", "C", "C", "C", "C", "C", "C", "C", "C", "C", "C", "C", "C", "C", "C", "C", "C", "C", "C", "C", "C", "C", "C", "C", "C", "C", "C", "C", "C", "C", "C", "C", "C", "C", "C", "C", "C", "C", "C", "C", "C", "C", "C", "C", "C", "C", "C", "C", "C", "C", "C", "C", "C", "C", "C", "C", "C", "C", "C", "C", "C", "C", "C", "C", "C", "C", "C", "C", "C", "C", "C", "C", "C", "C", "C", "C", "C", "C", "C", "C", "C", "C", "C", "C", "C", "C", "C", "C", "C", "C", "C", "C", "C", "C", "C", "C", "C", "C", "C", "C", "C", "C", "C", "C", "C", "C", "C", "C", "C", "C", "C", "C", "C", "C", "C", "C", "C", "C", "C", "C", "C", "C", "C", "C", "C", "C", "C", "C", "C", "C", "C", "C", "Y", "Y", "C", "C", "C", "Y", "C", "C", "C", "Y", "Y", "C", "C", "Y", "C", "C", "C", "C", "C", "Y", "Y", "Y", "C", "C", "C", "C", "C", "C", "Y", "Y", "Y", "C", "C", "C"], "cartesian_positions_angstrom": [[-1.993, -5.035, -14.276], [0.519, -2.454, -14.237], [0.636, -8.755, -13.679], [0.65, -7.431, -13.662], [-2.031, -2.336, -13.636], [-1.866, -8.145, -13.53], [0.426, -5.12, -13.388], [-2.148, -4.969, -13.013], [0.449, -2.402, -12.956], [-1.751, -7.86, -11.144], [-2.228, -2.018, -11.149], [0.833, -8.038, -11.217], [0.238, -5.428, -11.04], [-2.273, -4.924, -10.59], [0.199, -2.601, -10.556], [-1.178, -7.386, -9.973], [-2.36, -1.561, -9.973], [-0.19, -6.184, -9.935], [-2.499, -1.452, -8.511], [-1.258, -7.916, -8.495], [-3.763, -3.643, -8.494], [-1.244, -3.656, -8.497], [-0.0, -1.445, -8.468], [1.238, -8.001, -8.439], [-0.004, -5.861, -8.451], [-2.535, -5.836, -8.415], [-3.789, -0.704, -8.056], [1.258, -5.092, -8.024], [-1.242, -0.722, -7.994], [0.01, -2.919, -8.027], [-2.503, -2.935, -8.009], [-2.546, -7.264, -7.978], [-1.27, -5.1, -7.986], [0.007, -7.278, -7.908], [-3.769, -0.713, -6.448], [-2.512, -2.907, -6.435], [-1.26, -0.733, -6.419], [0.005, -2.909, -6.421], [1.248, -5.087, -6.422], [-1.263, -5.09, -6.412], [-2.522, -7.268, -6.406], [-0.0, -7.27, -6.393], [-2.52, -8.723, -5.922], [-3.773, -2.175, -5.941], [-1.254, -2.185, -5.923], [-2.525, -4.362, -5.923], [0.0, -8.722, -5.91], [-0.004, -4.362, -5.924], [1.258, -6.54, -5.901], [-1.259, -6.543, -5.899], [-5.032, 0.0, -4.369], [-3.773, -2.178, -4.377], [-1.253, -2.181, -4.369], [-2.518, -0.004, -4.368], [-2.519, -4.361, -4.371], [0.001, -4.36, -4.369], [1.262, -6.54, -4.36], [-1.257, -6.54, -4.361], [0.005, -1.453, -3.861], [1.259, -7.998, -3.856], [0.003, -5.814, -3.85], [-2.514, -1.455, -3.858], [-1.257, -7.996, -3.854], [-2.515, -5.814, -3.852], [-3.774, -3.632, -3.86], [-1.259, -3.633, -3.859], [0.0, -1.454, -2.313], [1.259, -7.995, -2.313], [0.0, -5.814, -2.313], [-2.518, -1.454, -2.313], [-1.259, -7.995, -2.313], [-2.518, -5.814, -2.313], [-3.777, -3.634, -2.313], [-1.259, -3.634, -2.313], [-3.777, -0.727, -1.799], [-2.518, -7.268, -1.799], [1.259, -5.088, -1.799], [-1.259, -0.727, -1.799], [0.0, -7.268, -1.799], [-1.259, -5.088, -1.799], [-2.518, -2.907, -1.799], [0.0, -2.907, -1.799], [-3.777, -0.727, -0.257], [-2.518, -7.268, -0.257], [1.259, -5.088, -0.257], [-1.259, -0.727, -0.257], [0.0, -7.268, -0.257], [-1.259, -5.088, -0.257], [-2.518, -2.907, -0.257], [0.0, -2.907, -0.257], [-2.518, 0.0, 0.257], [-1.259, -6.541, 0.257], [-2.518, -4.361, 0.257], [0.0, 0.0, 0.257], [1.259, -6.541, 0.257], [0.0, -4.361, 0.257], [-1.259, -2.18, 0.257], [-3.777, -2.18, 0.257], [-2.518, 0.0, 1.799], [-1.259, -6.541, 1.799], [-2.518, -4.361, 1.799], [0.0, 0.0, 1.799], [1.259, -6.541, 1.799], [0.0, -4.361, 1.799], [-1.259, -2.18, 1.799], [-3.777, -2.18, 1.799], [1.259, -7.995, 2.313], [0.0, -5.814, 2.313], [-1.259, -3.634, 2.313], [-1.259, -7.995, 2.313], [-2.518, -5.814, 2.313], [-3.777, -3.634, 2.313], [0.0, -1.454, 2.313], [-2.518, -1.454, 2.313], [1.259, -7.988, 3.857], [-0.006, -5.816, 3.86], [-1.262, -3.632, 3.852], [-1.265, -7.992, 3.863], [-2.522, -5.815, 3.859], [-3.776, -3.635, 3.848], [-0.004, -1.452, 3.852], [-2.524, -1.452, 3.854], [-2.523, -2.91, 4.356], [0.004, -2.912, 4.358], [-1.264, -0.716, 4.359], [-3.782, -0.726, 4.367], [-1.262, -5.085, 4.373], [1.253, -5.088, 4.373], [-2.52, -7.263, 4.375], [-0.004, -7.268, 4.379], [-2.522, -2.908, 5.892], [0.002, -2.909, 5.9], [-1.258, -0.716, 5.899], [-3.775, -0.724, 5.926], [-1.257, -5.09, 5.927], [1.254, -5.088, 5.927], [-2.521, -7.264, 5.93], [-0.005, -7.272, 5.94], [-1.262, -2.171, 6.358], [-3.775, -2.185, 6.401], [-2.517, -8.714, 6.411], [-2.516, -4.361, 6.422], [-0.002, -4.358, 6.433], [-2.516, -0.005, 6.436], [-1.267, -6.541, 6.445], [1.256, -6.542, 6.445], [-1.236, -2.158, 7.846], [-2.527, -4.336, 7.992], [-3.777, -2.193, 8.008], [-2.511, -8.715, 8.019], [1.24, -6.545, 8.023], [-1.25, -6.548, 8.031], [-2.514, -0.006, 8.041], [0.004, -4.349, 8.038], [0.004, -1.455, 8.352], [-1.256, -3.562, 8.43], [-2.48, -1.491, 8.461], [-3.777, -3.634, 8.448], [-0.011, -5.796, 8.507], [-2.521, -5.796, 8.517], [1.256, -8.003, 8.53], [-1.258, -8.012, 8.531], [-1.346, -3.079, 9.849], [-2.208, -1.862, 9.959], [-2.625, -5.822, 10.012], [-0.065, -0.487, 10.546], [-0.109, -6.924, 10.646], [-0.587, -3.64, 10.829], [-2.622, -1.225, 11.131], [-2.656, -6.448, 11.14], [-2.979, -3.822, 11.517], [-0.321, -4.256, 11.906], [-0.163, -0.747, 12.969], [-0.2, -7.038, 13.175], [-2.73, -0.941, 13.538], [-2.723, -6.866, 13.646], [-2.839, -3.26, 13.982], [-2.793, -4.579, 14.065], [-0.283, -4.064, 14.181], [-0.247, -0.767, 14.242], [-0.217, -6.901, 14.448], [-2.733, -6.055, 17.16], [-2.759, -0.277, 16.822], [-0.278, -3.16, 16.634], [-0.254, -0.88, 16.68], [-2.786, -3.804, 16.546], [-0.21, -6.699, 16.992], [-2.728, -7.316, 17.172], [-2.776, -1.502, 16.526], [-0.252, -4.445, 16.743], [-0.211, -6.026, 19.781], [-0.251, -0.214, 19.6], [-2.8, -3.172, 19.081], [-2.781, -0.868, 19.44], [-0.271, -3.758, 19.3], [-2.72, -6.657, 19.919], [-0.202, -7.299, 19.774], [-0.277, -1.454, 19.345], [-2.78, -4.388, 19.403]]}}], "run_times": ["structure search with the learned potential PET-MAD, 2 runs (199 to 231 atoms): 1,174 to 1,235 s each on 16 vCPUs (AMD EPYC).", "r²SCAN relaxation in our DFT code, 2 runs (199 to 231 atoms): 295 to 777 s each on 16 vCPUs (Intel Xeon).", "r²SCAN single point in our DFT code (231 atoms): 665 s on 16 vCPUs (Intel Xeon).", "r²SCAN single point in our DFT code (199 atoms): 155 s on 16 vCPUs (Intel Xeon)."]}